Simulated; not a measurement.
{"material": "amorphous SiO₂/largely crystalline HfO₂ with an oxide layer of 50% La and 50% U", "family": "dipole layers between amorphous silica and largely crystalline hafnia", "design": {"dopant": "U", "codopant": "La", "share": 50}, "added_cations_1e14_per_cm2": {"La": 3.63, "U": 3.63}, "method": "Learned potentials made this structure. NEP89 quenched the two films, and PET-MAD relaxed them, and then, with every mass set to 25 u, melted the middle of the stack at 5000 K, held it at 3200 K for 4.5 ps, cooled it to 1400 K in 9 ps and then to 100 K, and relaxed it. r²SCAN at 500 eV (PAW, Γ point, dipole correction) then relaxed it for up to 12 steps, towards 0.12 eV/Å. Atoms tagged 0 stayed where the potentials put them, and those tagged 2 moved as one body. The undoped stacks' and crystalline oxides' values were calculated beforehand in the DFT code, with the same PAW files. A threshold shift is the vacuum step of a blank, which is the same stack with a layer of HfO₂, less this stack's.", "check_against_measurements": "This method missed its check: for six elements, differences between mean shifts were 0.32 V off, where 0.25 was allowed and predicting no change gives 0.44. That supports a large change's direction, and not its size. The other quantities are unchecked. No measured shift was compared for U.", "limits": "There is no silicon channel, gate metal or fixed charge, and the layer was put at the interface by hand. The potentials have no explicit long-range electrostatics. PET-MAD's energies favour large dipoles more than r²SCAN's do, so it probably exaggerates differences between layers. The slab's free faces can set its gap. The melt's height is fixed by an assumed volume for each oxide, which the added thickness mostly repeats.", "note": "This is one small glass. Its step scatters from glass to glass by 0.6 to 1.2 V, depending on the layer, so only the mean of many is a prediction. A state's shares are as the DFT code divides it among the atoms, and another division would give other shares.", "zero_of_the_shifts": "The blank only adds HfO₂ to HfO₂, which should shift nothing, yet its vacuum step lies 0.26 ± 0.05 V from that of the stack with no layer, for an unknown cause. So the zero of these shifts is unsure by about that much, and those from the blank were mostly more negative than the measured ones.", "threshold_shift_of_all_cells_V": {"mean": -0.339, "standard_error": 0.064, "cells": 125, "mean_from_the_stack_with_no_layer": -0.081}, "r2SCAN": {"vacuum_step_hafnia_less_silica_eV": -0.999, "slab_gap_eV": 1.894, "highest_filled_state_shares": {"Si": 0.0, "O": 0.91, "Hf": 0.02, "La": 0.01, "U": 0.06}, "lowest_empty_state_shares": {"Si": 0.0, "O": 0.11, "Hf": 0.0, "La": 0.0, "U": 0.89}, "threshold_shift_V": -1.022, "largest_force_left_eV_per_angstrom": 0.652, "dopants": {"La": {"effective_coordination_number": 5.42, "oxygen_bond_angstrom": 2.414, "share_of_its_oxygens_on_Si": 0.13, "share_of_its_oxygens_on_Hf": 0.7}, "U": {"effective_coordination_number": 4.82, "oxygen_bond_angstrom": 2.046, "share_of_its_oxygens_on_Si": 0.14, "share_of_its_oxygens_on_Hf": 0.57}}, "Si_O_Si_bridges": 45, "oxygens_on_one_Si": 6, "O_O_bonds": 0}, "structure_from_the_learned_potentials": {"cell_angstrom": [10.5, 10.5, 30.0], "elements": "Si O O Si O O Si O O O O O O O O O O O Si Si O Si O O O O Si Si O O Si O O Si Si O Si O Si Si O O O O Si Si O O O O O O O Si Si O O O Si Si Si O O Si O O O Si O O O Si O Hf Hf O Hf O O O Hf O O Hf O O O O O O Hf Hf Hf O O O O Hf O Hf Hf O O Hf Hf O O Hf O Hf Hf O Hf O Hf O Hf O O O O O Hf O O Hf O O O Hf O O O O O O O O O O O Hf O Hf O O La O O O O O O O U O U La O La O O O La U O U O O O", "tags": "11011001011100100110111101100100010001010000011110010010001101101000101011122212211221222112121122221112122112222112111122112212112121122122111211111111111111111111111111", "positions_angstrom": [[3.945, 0.116, 11.56], [3.302, 6.53, 9.846], [6.627, 9.704, 5.386], [9.343, 2.048, 11.886], [7.66, 6.482, 12.378], [6.718, 4.893, 7.58], [4.509, 2.993, 8.293], [5.9, 2.898, 9.125], [7.6, 8.615, 7.678], [0.283, 1.237, 12.274], [5.401, 6.475, 11.226], [6.872, 9.949, 9.94], [5.556, 5.339, 5.242], [1.045, 4.351, 5.903], [3.966, 10.106, 9.986], [8.348, 3.036, 8.243], [1.243, 9.675, 5.517], [7.333, 4.788, 10.192], [1.899, 8.451, 11.965], [0.204, 8.68, 6.293], [3.112, 9.483, 12.321], [6.977, 10.397, 11.512], [5.486, 0.349, 11.979], [1.328, 8.817, 10.452], [4.457, 6.346, 7.362], [8.069, 1.047, 11.786], [3.817, 6.147, 11.34], [7.862, 9.688, 6.462], [9.864, 2.401, 6.206], [2.776, 7.054, 12.205], [4.021, 10.445, 8.402], [7.293, 3.114, 5.795], [2.915, 6.08, 5.269], [0.527, 2.23, 9.552], [3.371, 5.82, 8.425], [4.822, 3.277, 6.713], [7.117, 3.914, 8.823], [0.529, 0.624, 9.272], [1.555, 5.878, 6.159], [6.964, 6.212, 10.909], [3.652, 4.265, 8.842], [3.831, 10.454, 5.282], [1.917, 5.953, 7.74], [3.85, 1.557, 8.492], [6.113, 4.17, 6.241], [1.658, 2.118, 12.073], [7.439, 7.317, 9.85], [8.23, 8.01, 14.563], [5.278, 5.569, 19.005], [1.891, 1.73, 6.135], [5.171, 9.845, 7.421], [1.712, 2.655, 10.555], [8.015, 0.734, 6.951], [0.844, 2.901, 6.639], [7.236, 7.808, 13.297], [9.223, 9.119, 5.785], [2.683, 10.059, 7.567], [0.941, 3.118, 8.253], [0.291, 9.514, 9.404], [7.803, 8.772, 9.296], [2.395, 0.167, 6.08], [7.178, 2.993, 16.432], [7.426, 9.092, 12.335], [8.362, 2.306, 6.772], [3.151, 1.443, 12.158], [4.749, 7.971, 5.363], [0.517, 7.113, 5.901], [4.431, 6.442, 5.748], [9.274, 9.176, 9.855], [0.293, 8.938, 7.9], [9.664, 2.584, 10.365], [5.069, 9.499, 5.822], [4.875, 3.931, 17.123], [9.511, 0.247, 17.974], [0.758, 9.093, 20.616], [3.725, 9.097, 22.938], [4.843, 7.348, 23.227], [6.208, 0.345, 24.699], [0.275, 1.812, 18.671], [3.724, 5.602, 22.939], [4.84, 0.347, 23.224], [10.118, 9.038, 18.915], [0.492, 0.498, 16.472], [7.506, 9.091, 24.328], [3.725, 2.099, 22.937], [10.27, 7.262, 21.054], [8.976, 5.594, 22.939], [6.252, 2.091, 22.741], [8.65, 0.341, 24.75], [7.659, 8.318, 18.208], [6.426, 5.45, 20.639], [2.258, 9.095, 24.332], [1.103, 5.683, 20.602], [3.401, 3.849, 24.751], [0.318, 5.931, 18.724], [5.138, 3.821, 21.05], [8.65, 3.84, 24.748], [4.84, 3.85, 23.225], [8.655, 7.343, 24.756], [7.503, 2.09, 24.325], [7.136, 8.623, 16.269], [5.721, 9.87, 16.091], [3.088, 6.666, 17.379], [2.255, 2.098, 24.327], [1.401, 5.505, 16.974], [0.959, 3.848, 24.701], [8.977, 9.091, 22.938], [3.841, 7.152, 19.284], [7.669, 0.447, 21.301], [10.094, 7.343, 23.23], [10.09, 3.842, 23.225], [1.006, 9.086, 22.748], [7.506, 5.592, 24.328], [5.086, 7.182, 21.035], [8.992, 6.997, 18.963], [3.407, 7.35, 24.758], [0.992, 1.984, 20.555], [5.871, 6.951, 16.558], [2.892, 2.388, 20.124], [5.116, 0.456, 21.04], [6.254, 9.089, 22.744], [6.213, 7.343, 24.701], [3.81, 0.521, 19.433], [7.68, 3.77, 20.47], [6.209, 3.846, 24.699], [2.255, 5.598, 24.331], [4.491, 9.085, 19.047], [1.002, 2.091, 22.743], [3.188, 1.097, 17.613], [1.532, 2.164, 16.932], [6.253, 5.593, 22.743], [10.303, 0.38, 21.14], [1.003, 5.592, 22.745], [0.243, 3.858, 21.002], [2.961, 8.489, 15.24], [3.401, 0.349, 24.749], [8.975, 2.09, 22.935], [2.168, 7.677, 20.238], [0.964, 7.342, 24.706], [0.96, 0.347, 24.7], [7.781, 6.947, 20.526], [4.008, 3.808, 19.085], [2.946, 5.31, 20.044], [10.091, 0.342, 23.226], [1.593, 3.317, 13.157], [7.833, 0.96, 18.816], [0.108, 8.915, 15.122], [8.704, 9.905, 16.354], [0.476, 3.816, 16.122], [8.008, 5.362, 15.346], [2.956, 2.444, 15.415], [5.152, 2.78, 14.098], [2.102, 0.009, 20.243], [3.778, 4.712, 12.088], [6.86, 1.96, 20.519], [7.992, 5.52, 18.161], [4.113, 7.081, 15.205], [5.209, 1.537, 16.304], [2.49, 5.378, 14.959], [6.596, 9.029, 20.344], [0.711, 8.442, 13.018], [9.124, 3.233, 12.919], [5.727, 7.833, 13.912], [10.01, 4.795, 14.261], [6.642, 4.84, 16.593], [5.012, 5.419, 14.765], [3.55, 3.772, 14.001], [5.292, 2.062, 18.969], [2.316, 3.851, 17.926], [0.218, 6.745, 15.934]]}, "structure_after_r2SCAN": {"cell_angstrom": [10.5, 10.5, 30.0], "elements": "Si O O Si O O Si O O O O O O O O O O O Si Si O Si O O O O Si Si O O Si O O Si Si O Si O Si Si O O O O Si Si O O O O O O O Si Si O O O Si Si Si O O Si O O O Si O O O Si O Hf Hf O Hf O O O Hf O O Hf O O O O O O Hf Hf Hf O O O O Hf O Hf Hf O O Hf Hf O O Hf O Hf Hf O Hf O Hf O Hf O O O O O Hf O O Hf O O O Hf O O O O O O O O O O O Hf O Hf O O La O O O O O O O U O U La O La O O O La U O U O O O", "tags": "11011001011100100110111101100100010001010000011110010010001101101000101011122212211221222112121122221112122112222112111122112212112121122122111211111111111111111111111111", "positions_angstrom": [[4.034, 0.097, 11.527], [3.408, 6.527, 9.843], [6.627, 9.704, 5.386], [9.455, 1.861, 11.874], [7.833, 6.34, 12.341], [6.718, 4.893, 7.58], [4.509, 2.993, 8.293], [5.892, 2.911, 9.135], [7.6, 8.615, 7.678], [0.458, 1.148, 12.23], [5.59, 6.588, 11.127], [6.908, 9.846, 9.968], [5.556, 5.339, 5.242], [1.045, 4.351, 5.903], [4.039, 10.072, 9.973], [8.348, 3.036, 8.243], [1.243, 9.675, 5.517], [7.401, 4.762, 10.175], [2.011, 8.42, 11.901], [0.204, 8.68, 6.293], [3.075, 9.588, 12.305], [7.057, 10.254, 11.538], [5.566, 0.208, 12.019], [1.407, 8.75, 10.395], [4.457, 6.346, 7.362], [8.173, 0.867, 11.866], [4.028, 6.203, 11.309], [7.862, 9.688, 6.462], [9.864, 2.401, 6.206], [3.021, 7.131, 12.167], [4.021, 10.445, 8.402], [7.293, 3.114, 5.795], [2.915, 6.08, 5.269], [0.594, 2.212, 9.559], [3.371, 5.82, 8.425], [4.822, 3.277, 6.713], [7.117, 3.914, 8.823], [0.763, 0.612, 9.286], [1.555, 5.878, 6.159], [7.143, 6.208, 10.865], [3.652, 4.265, 8.842], [3.831, 10.454, 5.282], [1.917, 5.953, 7.74], [3.85, 1.557, 8.492], [6.113, 4.17, 6.241], [1.78, 2.114, 12.065], [7.738, 7.278, 9.838], [8.655, 7.831, 14.432], [6.014, 4.988, 18.87], [1.891, 1.73, 6.135], [5.171, 9.845, 7.421], [1.696, 2.771, 10.597], [8.015, 0.734, 6.951], [0.844, 2.901, 6.639], [7.532, 7.645, 13.295], [9.223, 9.119, 5.785], [2.683, 10.059, 7.567], [0.941, 3.118, 8.253], [0.385, 9.529, 9.394], [7.914, 8.765, 9.282], [2.395, 0.167, 6.08], [7.981, 3.111, 15.988], [7.483, 8.938, 12.34], [8.362, 2.306, 6.772], [3.335, 1.52, 12.016], [4.749, 7.971, 5.363], [0.517, 7.113, 5.901], [4.431, 6.442, 5.748], [9.34, 9.325, 9.827], [0.293, 8.938, 7.9], [9.677, 2.385, 10.335], [5.069, 9.499, 5.822], [5.618, 3.369, 17.085], [10.34, -0.273, 17.972], [1.596, 8.503, 20.512], [4.569, 8.482, 22.823], [5.686, 6.734, 23.112], [7.052, -0.269, 24.584], [1.145, 1.26, 18.584], [4.568, 4.987, 22.824], [5.684, -0.267, 23.11], [10.854, 8.448, 18.885], [1.199, -0.021, 16.38], [8.35, 8.476, 24.213], [4.569, 1.485, 22.822], [11.084, 6.66, 20.945], [9.82, 4.98, 22.824], [7.096, 1.477, 22.626], [9.494, -0.273, 24.635], [8.361, 7.639, 18.21], [7.356, 4.862, 20.465], [3.101, 8.481, 24.217], [1.903, 5.069, 20.513], [4.245, 3.234, 24.636], [0.986, 5.312, 18.692], [5.993, 3.244, 20.867], [9.494, 3.225, 24.634], [5.684, 3.235, 23.11], [9.499, 6.728, 24.641], [8.346, 1.476, 24.21], [7.789, 8.131, 16.299], [6.641, 9.67, 16.264], [3.628, 6.13, 17.342], [3.099, 1.483, 24.212], [1.979, 4.891, 16.938], [1.803, 3.233, 24.586], [9.821, 8.476, 22.823], [4.617, 6.584, 19.192], [8.508, -0.16, 21.064], [10.938, 6.728, 23.115], [10.934, 3.228, 23.111], [1.85, 8.472, 22.633], [8.349, 4.977, 24.213], [5.881, 6.556, 20.883], [9.75, 6.451, 19.064], [4.25, 6.735, 24.643], [1.829, 1.376, 20.462], [6.154, 6.744, 16.822], [3.733, 1.749, 20.042], [5.912, -0.111, 20.872], [7.097, 8.474, 22.629], [7.057, 6.728, 24.586], [4.633, -0.063, 19.202], [8.539, 3.141, 20.637], [7.053, 3.231, 24.584], [3.098, 4.983, 24.216], [5.236, 8.498, 18.953], [1.846, 1.477, 22.628], [4.025, 0.624, 17.397], [2.3, 1.614, 16.828], [7.097, 4.978, 22.628], [11.151, -0.215, 21.025], [1.847, 4.977, 22.63], [1.079, 3.239, 20.895], [3.402, 8.098, 15.334], [4.245, -0.266, 24.634], [9.818, 1.476, 22.82], [2.966, 7.055, 20.162], [1.807, 6.728, 24.591], [1.803, -0.267, 24.585], [8.588, 6.48, 20.662], [4.743, 3.192, 19.036], [3.747, 4.709, 19.981], [10.935, -0.273, 23.111], [1.838, 3.194, 13.259], [8.75, 0.695, 18.675], [0.699, 8.353, 15.134], [9.448, 9.273, 16.468], [1.062, 3.204, 16.161], [8.461, 5.717, 15.958], [3.627, 2.09, 15.225], [5.632, 2.615, 13.73], [2.894, -0.611, 19.955], [4.067, 4.765, 12.084], [7.633, 1.39, 20.406], [8.528, 4.869, 18.652], [4.561, 6.668, 15.341], [6.006, 1.256, 16.009], [3.067, 4.979, 14.958], [7.315, 8.436, 20.27], [0.847, 8.3, 12.958], [9.272, 3.012, 12.946], [6.101, 7.562, 14.1], [10.014, 4.126, 14.707], [7.125, 4.687, 16.84], [5.596, 5.052, 14.962], [3.994, 3.491, 13.802], [6.111, 1.492, 18.811], [3.045, 3.298, 17.846], [0.731, 6.074, 15.912]]}, "run_times": ["melt and quench of 2 cells with the learned potential PET-MAD, 64 runs (170 atoms): 2,102 to 7,234 s each on 4 vCPUs (AMD EPYC, Intel Xeon).", "r²SCAN relaxation, 128 runs (170 atoms): 391 to 4,549 s each on 16 vCPUs (AMD EPYC, Intel Xeon).", "HSE06 single point, 4 runs (170 atoms): 601 to 2,364 s each on 16 vCPUs (AMD EPYC, Intel Xeon)."]}